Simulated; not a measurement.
{"material": "amorphous SiO₂/largely crystalline HfO₂ with an oxide layer of 75% Sc and 25% Bi", "family": "dipole layers between amorphous silica and largely crystalline hafnia", "design": {"dopant": "Bi", "codopant": "Sc", "share": 75}, "added_cations_1e14_per_cm2": {"Bi": 1.81, "Sc": 5.44}, "method": "Learned potentials made this structure. NEP89 quenched the two films, and PET-MAD relaxed them, and then, with every mass set to 25 u, melted the middle of the stack at 5000 K, held it at 3200 K for 4.5 ps, cooled it to 1400 K in 9 ps and then to 100 K, and relaxed it. r²SCAN at 500 eV (PAW, Γ point, dipole correction) then relaxed it for up to 12 steps, towards 0.12 eV/Å. Atoms tagged 0 stayed where the potentials put them, and those tagged 2 moved as one body. The undoped stacks' and crystalline oxides' values were calculated beforehand in the DFT code, with the same PAW files. A threshold shift is the vacuum step of a blank, which is the same stack with a layer of HfO₂, less this stack's.", "check_against_measurements": "This method missed its check: for six elements, differences between mean shifts were 0.32 V off, where 0.25 was allowed and predicting no change gives 0.44. That supports a large change's direction, and not its size. The other quantities are unchecked. No measured shift was compared for Bi. Measured with Sc alone, in other stacks: −0.05 V for a whole film of its oxide, with fixed charge taken out (Adachi et al., ECS Transactions 11(4), 157, 2007).", "limits": "There is no silicon channel, gate metal or fixed charge, and the layer was put at the interface by hand. The potentials have no explicit long-range electrostatics. PET-MAD's energies favour large dipoles more than r²SCAN's do, so it probably exaggerates differences between layers. The slab's free faces can set its gap. The melt's height is fixed by an assumed volume for each oxide, which the added thickness mostly repeats.", "note": "This is one small glass. Its step scatters from glass to glass by 0.6 to 1.2 V, depending on the layer, so only the mean of many is a prediction. A state's shares are as the DFT code divides it among the atoms, and another division would give other shares.", "zero_of_the_shifts": "The blank only adds HfO₂ to HfO₂, which should shift nothing, yet its vacuum step lies 0.26 ± 0.05 V from that of the stack with no layer, for an unknown cause. So the zero of these shifts is unsure by about that much, and those from the blank were mostly more negative than the measured ones.", "threshold_shift_of_all_cells_V": {"mean": -0.292, "standard_error": 0.066, "cells": 126, "mean_from_the_stack_with_no_layer": -0.022}, "r2SCAN": {"vacuum_step_hafnia_less_silica_eV": -0.733, "slab_gap_eV": 3.992, "highest_filled_state_shares": {"Si": 0.02, "O": 0.82, "Hf": 0.02, "Sc": 0.03, "Bi": 0.12}, "lowest_empty_state_shares": {"Si": 0.06, "O": 0.45, "Hf": 0.06, "Sc": 0.06, "Bi": 0.37}, "threshold_shift_V": -1.108, "largest_force_left_eV_per_angstrom": 0.066, "dopants": {"Bi": {"effective_coordination_number": 3.47, "oxygen_bond_angstrom": 2.19, "share_of_its_oxygens_on_Si": 0.57, "share_of_its_oxygens_on_Hf": 0.43}, "Sc": {"effective_coordination_number": 5.34, "oxygen_bond_angstrom": 2.106, "share_of_its_oxygens_on_Si": 0.3, "share_of_its_oxygens_on_Hf": 0.7}}, "Si_O_Si_bridges": 41, "oxygens_on_one_Si": 14, "O_O_bonds": 0}, "structure_from_the_learned_potentials": {"cell_angstrom": [10.5, 10.5, 29.0], "elements": "Si O O O O Si Si O O O Si O Si O O Si Si O Si Si O O O O O O O Si O O Si O O O O O O O Si O Si Si O O Si O Si O O O O Si O O O O Si O O O Si O O Si O O Si O O Si Si Si O O O O Hf O O Hf Hf O O O O O Hf O O O O O Hf O O O Hf O O O O O O Hf O O Hf Hf Hf O O O O O Hf O O Hf Hf Hf O O Hf O O Hf O O O O Hf Hf O O Hf O Hf O Hf Hf O Hf Hf O Sc Sc Sc Sc O O O O O O Bi O O O O Sc Sc O Bi O", "tags": "11111010010010001101010101001101001111001001101010010010000111100101101111211121121112111212112221221111212212122111111222222121212211222212222211111111111111111111", "positions_angstrom": [[7.848, 9.539, 11.171], [4.852, 7.496, 14.717], [0.584, 1.101, 16.074], [0.815, 8.565, 15.42], [10.499, 3.644, 11.706], [1.683, 9.349, 5.878], [9.122, 6.92, 9.585], [3.358, 4.165, 8.474], [4.925, 0.256, 5.635], [8.445, 8.259, 10.291], [9.61, 0.079, 6.062], [5.833, 0.377, 8.102], [7.851, 6.096, 13.916], [0.012, 7.313, 8.754], [5.95, 8.423, 5.306], [5.747, 9.278, 8.372], [8.498, 1.828, 9.937], [4.178, 5.248, 13.57], [7.364, 8.308, 6.15], [5.992, 1.812, 16.738], [2.105, 6.207, 7.721], [10.329, 3.726, 16.228], [8.967, 1.576, 5.884], [10.304, 1.49, 13.221], [4.511, 8.769, 7.427], [5.271, 8.603, 9.733], [7.072, 8.589, 7.733], [4.584, 9.181, 5.832], [7.749, 0.407, 10.273], [7.393, 2.015, 16.038], [1.116, 0.447, 8.183], [6.512, 6.296, 12.877], [8.209, 4.13, 6.574], [3.106, 8.949, 5.155], [8.444, 4.752, 12.953], [1.842, 1.561, 11.636], [6.34, 9.351, 11.792], [6.601, 10.189, 14.464], [8.014, 2.541, 6.806], [8.266, 6.064, 8.474], [7.955, 9.472, 14.046], [0.682, 6.831, 7.349], [0.907, 7.991, 6.271], [10.019, 1.497, 10.421], [4.872, 8.92, 11.258], [1.533, 2.036, 8.168], [0.284, 2.009, 11.794], [8.243, 2.182, 8.378], [2.632, 5.97, 10.474], [2.145, 10.183, 7.19], [6.48, 2.259, 6.398], [2.709, 0.683, 10.595], [10.131, 0.107, 7.62], [10.202, 5.732, 6.693], [6.015, 0.59, 17.908], [7.892, 6.78, 5.981], [8.597, 5.654, 6.925], [3.987, 2.076, 7.208], [8.492, 9.428, 5.742], [9.336, 5.78, 10.726], [3.372, 4.778, 14.911], [4.37, 7.678, 12.166], [8.116, 3.228, 10.732], [5.31, 1.259, 6.839], [0.48, 10.253, 5.184], [3.562, 1.785, 9.742], [3.064, 2.584, 8.406], [1.628, 10.405, 9.64], [3.739, 10.112, 11.292], [2.675, 5.5, 9.041], [5.001, 6.639, 13.298], [9.026, 4.371, 11.491], [0.196, 6.489, 16.909], [4.007, 2.952, 19.83], [2.121, 9.461, 22.032], [5.509, 8.438, 18.212], [7.4, 9.397, 18.256], [7.094, 5.65, 15.317], [9.119, 9.461, 22.03], [2.592, 1.577, 16.085], [2.098, 6.947, 19.753], [3.871, 9.134, 23.844], [4.0, 0.385, 20.072], [4.193, 5.154, 16.271], [7.307, 2.907, 20.062], [2.116, 1.488, 21.83], [1.851, 7.227, 16.37], [2.04, 5.784, 14.916], [3.772, 8.102, 19.982], [5.62, 4.209, 22.03], [7.366, 0.332, 20.133], [9.121, 4.213, 22.034], [5.547, 7.081, 19.778], [4.688, 1.595, 15.838], [3.87, 1.442, 23.784], [0.369, 6.694, 23.795], [3.872, 0.074, 22.314], [8.841, 5.663, 18.274], [7.37, 6.693, 23.79], [2.121, 4.212, 22.029], [0.344, 5.655, 20.09], [9.487, 6.171, 14.576], [5.736, 5.71, 18.208], [5.671, 1.664, 19.759], [0.373, 3.883, 23.843], [7.414, 8.104, 19.82], [5.62, 7.988, 23.42], [0.369, 0.076, 22.315], [7.34, 4.386, 18.669], [7.369, 3.883, 23.845], [2.271, 5.684, 18.112], [0.369, 9.136, 23.843], [9.118, 1.489, 21.833], [3.896, 5.582, 20.113], [3.905, 4.437, 18.3], [9.342, 8.486, 18.119], [8.888, 3.121, 18.165], [9.148, 1.797, 19.744], [9.199, 7.024, 19.734], [9.119, 7.989, 23.421], [9.121, 6.74, 21.836], [3.871, 6.692, 23.792], [5.619, 2.737, 23.42], [5.618, 1.488, 21.834], [0.37, 1.442, 23.786], [2.224, 1.89, 19.622], [7.368, 9.134, 23.844], [2.437, 0.501, 14.395], [5.618, 6.736, 21.836], [9.192, 0.501, 18.135], [9.12, 2.737, 23.419], [2.119, 7.99, 23.424], [9.11, 9.876, 15.126], [7.305, 5.611, 20.266], [0.37, 5.328, 22.321], [5.621, 9.459, 22.028], [3.871, 5.326, 22.319], [7.371, 1.441, 23.791], [0.424, 9.69, 18.62], [7.371, 5.324, 22.318], [2.119, 6.74, 21.839], [2.12, 2.737, 23.416], [7.371, 0.075, 22.317], [3.87, 3.883, 23.844], [5.95, 6.812, 16.343], [0.505, 10.491, 14.446], [9.295, 1.936, 16.523], [3.792, 9.537, 18.426], [5.736, 3.07, 17.865], [7.398, 8.191, 16.636], [3.685, 9.645, 16.407], [0.337, 0.411, 20.2], [7.99, 7.832, 14.098], [2.021, 8.352, 18.121], [0.247, 4.482, 14.338], [0.472, 2.888, 19.539], [8.656, 9.777, 12.553], [2.694, 3.312, 14.95], [2.598, 2.96, 17.754], [9.324, 7.779, 15.913], [0.126, 4.6, 18.074], [2.101, 0.459, 18.188], [4.459, 9.837, 14.486], [0.418, 8.216, 20.045]]}, "structure_after_r2SCAN": {"cell_angstrom": [10.5, 10.5, 29.0], "elements": "Si O O O O Si Si O O O Si O Si O O Si Si O Si Si O O O O O O O Si O O Si O O O O O O O Si O Si Si O O Si O Si O O O O Si O O O O Si O O O Si O O Si O O Si O O Si Si Si O O O O Hf O O Hf Hf O O O O O Hf O O O O O Hf O O O Hf O O O O O O Hf O O Hf Hf Hf O O O O O Hf O O Hf Hf Hf O O Hf O O Hf O O O O Hf Hf O O Hf O Hf O Hf Hf O Hf Hf O Sc Sc Sc Sc O O O O O O Bi O O O O Sc Sc O Bi O", "tags": "11111010010010001101010101001101001111001001101010010010000111100101101111211121121112111212112221221111212212122111111222222121212211222212222211111111111111111111", "positions_angstrom": [[7.907, 9.596, 11.172], [5.399, 7.642, 14.441], [0.912, 1.397, 16.117], [1.272, 8.864, 15.401], [10.681, 3.656, 11.619], [1.683, 9.349, 5.878], [9.125, 6.933, 9.588], [3.358, 4.165, 8.474], [4.925, 0.256, 5.635], [8.463, 8.286, 10.292], [9.61, 0.079, 6.062], [5.833, 0.377, 8.102], [8.273, 6.264, 13.886], [0.012, 7.313, 8.754], [5.95, 8.423, 5.306], [5.747, 9.278, 8.372], [8.553, 1.868, 9.952], [4.724, 5.31, 13.451], [7.364, 8.308, 6.15], [6.374, 2.15, 16.683], [2.105, 6.207, 7.721], [10.835, 4.06, 15.959], [8.967, 1.576, 5.884], [10.458, 1.612, 13.298], [4.511, 8.769, 7.427], [5.363, 8.598, 9.731], [7.072, 8.589, 7.733], [4.584, 9.181, 5.832], [7.784, 0.455, 10.261], [7.71, 2.346, 15.856], [1.116, 0.447, 8.183], [7.021, 6.413, 12.705], [8.209, 4.13, 6.574], [3.106, 8.949, 5.155], [8.845, 4.804, 13.049], [1.898, 1.464, 11.677], [6.39, 9.46, 11.804], [6.921, 10.338, 14.584], [8.014, 2.541, 6.806], [8.266, 6.064, 8.474], [8.259, 9.615, 14.074], [0.682, 6.831, 7.349], [0.907, 7.991, 6.271], [10.066, 1.494, 10.457], [4.965, 8.938, 11.237], [1.533, 2.036, 8.168], [0.366, 2.022, 11.814], [8.243, 2.182, 8.378], [2.582, 5.947, 10.48], [2.145, 10.183, 7.19], [6.48, 2.259, 6.398], [2.74, 0.638, 10.58], [10.131, 0.107, 7.62], [10.202, 5.732, 6.693], [6.57, 0.994, 17.865], [7.892, 6.78, 5.981], [8.597, 5.654, 6.925], [3.987, 2.076, 7.208], [8.492, 9.428, 5.742], [9.407, 5.8, 10.715], [3.87, 5.087, 14.814], [4.619, 7.578, 12.01], [8.235, 3.272, 10.779], [5.31, 1.259, 6.839], [0.48, 10.253, 5.184], [3.559, 1.77, 9.735], [3.064, 2.584, 8.406], [1.638, 10.386, 9.628], [3.769, 10.058, 11.262], [2.675, 5.5, 9.041], [5.488, 6.707, 13.111], [9.201, 4.396, 11.518], [0.792, 6.747, 16.796], [4.481, 3.352, 19.704], [2.656, 9.904, 21.924], [6.074, 9.003, 18.314], [7.959, 9.796, 18.197], [7.551, 5.81, 15.293], [9.655, 9.904, 21.923], [2.874, 2.082, 16.079], [2.584, 7.41, 19.658], [4.407, 9.578, 23.737], [4.502, 0.795, 19.979], [4.718, 5.408, 16.154], [7.813, 3.338, 19.899], [2.652, 1.931, 21.723], [2.509, 7.633, 16.3], [2.627, 6.195, 14.782], [4.269, 8.526, 19.886], [6.156, 4.652, 21.923], [7.885, 0.762, 20.064], [9.656, 4.656, 21.926], [6.097, 7.515, 19.691], [4.95, 1.727, 16.027], [4.405, 1.885, 23.677], [0.905, 7.137, 23.687], [4.407, 0.517, 22.206], [9.359, 6.063, 18.145], [7.906, 7.136, 23.682], [2.657, 4.656, 21.921], [0.905, 6.078, 19.953], [9.938, 6.503, 14.394], [6.227, 6.157, 18.091], [6.17, 2.066, 19.666], [0.908, 4.326, 23.736], [8.011, 8.519, 19.765], [6.155, 8.431, 23.313], [0.905, 0.519, 22.207], [7.833, 4.827, 18.519], [7.904, 4.326, 23.738], [2.965, 6.281, 17.973], [0.905, 9.579, 23.736], [9.653, 1.932, 21.726], [4.444, 6.0, 20.036], [4.414, 4.87, 18.228], [9.905, 8.862, 17.983], [9.372, 3.534, 17.963], [9.625, 2.227, 19.612], [9.751, 7.428, 19.621], [9.655, 8.432, 23.313], [9.657, 7.183, 21.729], [4.407, 7.136, 23.685], [6.155, 3.18, 23.312], [6.153, 1.931, 21.726], [0.905, 1.886, 23.679], [2.692, 2.317, 19.525], [7.904, 9.577, 23.737], [2.857, 0.691, 14.63], [6.153, 7.179, 21.729], [9.609, 0.904, 18.036], [9.656, 3.18, 23.312], [2.655, 8.433, 23.316], [9.492, 10.018, 15.053], [7.82, 6.022, 20.137], [0.906, 5.771, 22.214], [6.157, 9.902, 21.921], [4.407, 5.769, 22.211], [7.906, 1.884, 23.683], [0.911, 10.135, 18.471], [7.906, 5.768, 22.211], [2.654, 7.183, 21.732], [2.656, 3.18, 23.309], [7.907, 0.518, 22.209], [4.406, 4.326, 23.736], [6.408, 7.137, 16.169], [0.898, 10.708, 14.531], [9.641, 2.371, 16.323], [4.284, 9.88, 18.364], [6.181, 3.462, 17.745], [7.879, 8.402, 16.7], [4.272, 9.002, 16.324], [0.898, 0.851, 20.055], [8.211, 7.994, 14.165], [2.445, 8.825, 18.063], [0.792, 4.919, 14.114], [0.918, 3.307, 19.445], [8.763, 9.882, 12.505], [3.108, 3.661, 14.833], [2.914, 3.527, 17.702], [9.816, 7.983, 15.931], [0.62, 4.966, 17.865], [2.696, 0.918, 18.006], [4.824, 9.927, 14.497], [0.897, 8.675, 19.964]]}, "run_times": ["melt and quench of 2 cells with the learned potential PET-MAD, 64 runs (164 atoms): 3,296 to 5,388 s each on 4 vCPUs (AMD EPYC).", "r²SCAN relaxation, 126 runs (164 atoms): 92 to 1,962 s each on 16 vCPUs (AMD EPYC, Intel Xeon).", "HSE06 single point, 4 runs (164 atoms): 405 to 858 s each on 16 vCPUs (AMD EPYC, Intel Xeon)."]}